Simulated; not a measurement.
{"formula": "CaMg(CO3)2", "space_group": "R-3", "property": "the thermal expansion, the Grüneisen parameter, and the volume and bulk modulus when warm", "method": {"name": "quasi-harmonic phonons, starting from the crystal as relaxed in r²SCAN", "program": "The DFT code; the learned potential PET-OMAD; the learned potential PET-MAD; the learned potential PET-OMat", "settings": {"functional": "r2SCAN", "axes": false}, "run_in": "r²SCAN", "by_quantity": ["bulk modulus: r²SCAN, Reuss's bound at 300 K", "Grüneisen parameter: r²SCAN, quasi-harmonic to first order, at 300 K", "heat capacity: r²SCAN, quasi-harmonic to first order, at constant pressure, with the electrons' part, if any, at 300 K", "linear thermal expansion: r²SCAN, quasi-harmonic to first order, at 300 K; a mean over directions", "mean linear thermal expansion: r²SCAN, quasi-harmonic to first order; a mean over directions"], "in_general": "Phonons at a few wavevectors are calculated with the crystal pulled and pushed, after relaxing it in the chosen functional. Grüneisen's relation gives the expansion, at the volume of 0 K. Further anharmonicity and magnetic disorder are left out. For 50 simple crystals at 300 K, PBEsol and r²SCAN were typically 5–10% off measurement, and one time in ten a quarter off (Adachi, 2009; Corruccini and Gniewek, 1961; others). The DFT code gives the forces and stresses. Our own scripts take the compliance and the phonons by finite differences, and sum over the modes. Learned potentials, on structures that they relaxed, usually guide the choice of wavevectors and swelling.", "caveats": ["Learned potentials only chose its wavevectors and screened its stability.", "This first-order formula was chosen here over the full quasi-harmonic one because it matched measured expansions better, and this crystal may have been among those compared."]}, "caution": "Some of these results are doubtful; see the notes after them.", "values": {"mean_linear_thermal_expansion_at_300_K_by_r²SCAN_in_10⁻⁶/K": 9.5, "mean_linear_thermal_expansion_from_300_to_1000_K_by_r²SCAN_in_10⁻⁶/K": 11.2, "mean_Grüneisen_parameter_at_300_K_by_r²SCAN": 1.08, "thermal_pressure_coefficient_at_300_K_by_r²SCAN_in_MPa/K": 2.59, "Reuss_bulk_modulus_at_300_K_by_r²SCAN_in_GPa": "89.0 (and 94.4 at 0 K without vibrations)", "heat_capacity_at_constant_pressure_at_300_K_by_r²SCAN_in_J/(K·mol_of_atoms)": 15.6, "volume_at_300_K_with_vibrations_by_r²SCAN_in_Å³_per_atom": "10.8 (and 10.64 without them)", "mean_linear_thermal_expansion_at_300_K_in_the_full_quasi-harmonic_approximation_by_r²SCAN_in_10⁻⁶/K": 9.9, "share_of_the_positive_part_of_the_expansion_at_300_K_that_modes_with_a_negative_Grüneisen_parameter_cancel_by_r²SCAN_in_%": 6}, "structure": {"cell": {"a": 4.81, "c": 15.938}, "sites": [["Ca", "3a", 0, 0, 0], ["Mg", "3b", 0, 0, 0.5], ["C", "6c", 0, 0, 0.2427], ["O", "18f", 0.0344, 0.2827, 0.2437]], "relaxed_in": "r²SCAN", "starting_structure": "a measured one from the Crystallography Open Database"}, "notes_on_the_results": {"notes": ["Thermal expansion, quasi-harmonic to first order, in the DFT code with r²SCAN. The phonons are frozen waves at 2 special wavevectors, in supercells of up to 40 atoms, with the crystal pulled and pushed by up to 0.8%. As a check, a set that samples the zone more coarsely (2 special wavevectors, in supercells of up to 20 atoms) gives a mean coefficient of 9.8 × 10⁻⁶/K and a mean Grüneisen parameter of 1.12. Both sets were chosen by the learned potentials PET-OMAD and PET-MAD, which give 9.5 and 8.7 × 10⁻⁶/K for the mean coefficient, on structures that the potentials relaxed and DFT didn't.", "At 300 K the mean linear coefficient is 9.5 × 10⁻⁶/K. The mean coefficient is 3.4 at 100 K, 7.7 at 200 K, 10.4 at 400 K, 10.9 at 500 K, 11.5 at 700 K, 11.8 at 1000 K and 12.0 at 1300 K, and averages 11.2 from 300 to 1000 K. The modes and the stiffness are kept as at 0 K, so a real crystal's coefficient usually rises further when hot.", "At 300 K the coefficient is the mean Grüneisen parameter, 1.08, times the heat capacity, 2.39 J/(K cm³), over three times the bulk modulus, 90.7 GPa by Reuss's bound, all at the volume that zero-point motion gives at 0 K. The first two multiply to the thermal pressure coefficient, by which the pressure rises at fixed volume: 2.59 MPa/K. The full quasi-harmonic approximation, which lets the crystal soften as it swells and here, as a simplification, takes each frequency as a straight line in the strain, gives 9.9 × 10⁻⁶/K, and in insulators tends to overshoot.", "The lowest third of the modes, at 171 cm⁻¹ on average and with 63% of their kinetic energy on O, have a Grüneisen parameter of 0.75, and add 3.3 × 10⁻⁶/K to the mean coefficient. For the middle third (403 cm⁻¹, 63% on O) those are 1.72 and 6.0, and for the highest (1128 cm⁻¹, 54% on O) 0.22 and 0.2. In the coarser set of wavevectors the parameters differ from these by up to 0.09, and the frequencies by up to 2%. Modes with a negative Grüneisen parameter cancel 6% of what the rest adds. In the coarser set that share is 7%.", "Zero-point motion changes the static crystal's volume by +1.01%, and warming to 300 K by a further +0.47%, which makes 10.80 Å³ per atom. That takes the bulk modulus from the static crystal's 94.4 GPa to 89.0. The heat capacity at 300 K is 15.5 J/(K·mol of atoms) at constant volume, and 15.6 at constant pressure.", "The calculated modes' frequencies follow, in cm⁻¹ at the volume of 0 K, with each one's Grüneisen parameter under an even pressure in brackets. At q = (0, 0, 3/4), which stands for 25.0% of the zone: 2 × 58 (1.78), 96 (1.73), 2 × 145 (0.45), 2 × 175 (1.43), 200 (−0.10), 222 (1.04), 2 × 256 (1.49), 282 (1.43), 2 × 297 (2.06), 2 × 351 (2.37), 372 (1.61), 439 (1.42), 2 × 721 (0.30), 2 × 723 (0.33), 873 (−0.01), 884 (0.04), 1102 (0.32), 1102 (0.33), 2 × 1427 (0.33), 2 × 1448 (0.35). At q = (0, 1/2, 1/4), which stands for 75.0% of the zone: 101 (−0.84), 108 (−0.77), 147 (0.54), 164 (0.80), 173 (0.91), 190 (0.87), 196 (1.02), 206 (1.00), 234 (1.03), 251 (1.80), 269 (1.35), 291 (1.93), 296 (1.66), 317 (1.92), 330 (1.94), 349 (2.52), 356 (2.37), 381 (1.71), 707 (0.29), 711 (0.32), 720 (0.31), 725 (0.34), 867 (−0.03), 868 (−0.03), 1099 (0.32), 1101 (0.33), 1437 (0.32), 1477 (0.33), 1482 (0.31), 1547 (0.33). Here q is in the reciprocal axes of the conventional cell.", "In DFT the crystal is stable at the wavevectors that were calculated, near the volume that zero-point motion gives it, and hasn't been tested elsewhere. It is stable throughout the zone in the learned potentials PET-OMAD, PET-MAD and PET-OMat, on structures that the potentials relaxed and DFT didn't. Left out are defects, melting and other changes of phase, and any anharmonicity beyond the modes' shift with strain."]}, "run_times": {"this_calculation": ["The learned potential PET-OMAD, relaxation, and quasi-harmonic phonons in supercells (10-atom unit cell): 30 s on 4 vCPUs (Intel Xeon).", "The learned potential PET-MAD, relaxation, and quasi-harmonic phonons in supercells (10-atom unit cell): 35 s on 4 vCPUs (Intel Xeon).", "The learned potential PET-OMat, relaxation, and quasi-harmonic phonons in supercells (10-atom unit cell): 24 s on 4 vCPUs (Intel Xeon).", "r²SCAN single point, 62 runs: from 7 s (10 atoms, 245 k-points) to 1.9 min (20 atoms, 60 k-points) on 4 vCPUs (Intel Xeon), summing to 51 min.", "r²SCAN single point, 40 runs (40 atoms): from 11 s (30 k-points) to 38 s (24 k-points) on 16 vCPUs, summing to 12 min.", "Together these used 6.7 vCPU-hours."]}}